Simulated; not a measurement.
{"formula": "Li2BaGeTeSe3", "space_group": "Cm", "property": "effective masses", "method": {"name": "r²SCAN+rVV10 without spin–orbit coupling or phonons, as the bare bands' conductivity masses, averaged over each edge's carriers at 300 K", "program": "The DFT code and BoltzTraP2 26.3.1", "known_error": "In our tests against HSE06 with spin–orbit coupling, r²SCAN's mean masses were 8% off for the electrons of 12 semiconductors and 13% off for the holes of nine, which were mostly too light."}, "notes": ["A carrier's mass is the harmonic mean over directions.", "The distance to the next band is the least at one k-point, among the states within 0.1 eV of the edge.", "Spin–orbit coupling on its heavy atoms can change the masses markedly.", "Coordinates of k are in the reciprocal axes of the conventional cell.", "The remaining notes are on the crystal's structure and ground state.", "The gap in r²SCAN+rVV10 is typically 20 to 30% too narrow, by our tests."], "structure": {"cell": {"a": 8.482, "b": 9.884, "c": 6.609, "beta": 129.01}, "sites": [["Li", "4b", 0, 0.237, 0], ["Ba", "2a", 0.4906, 0, 0.516], ["Ge", "2a", 0.9611, 0, 0.4766], ["Te", "2a", 0.3322, 0, 0.8945], ["Se", "2a", 0.9445, 0, 0.106], ["Se", "4b", 0.3076, 0.3046, 0.4892]], "relaxed_in": "r²SCAN+rVV10", "starting_structure": "a calculated one from the Open Quantum Materials Database"}, "values": {"electron_mass_mₑ": 0.39, "electron_masses_by_direction_mₑ": {"at 4° from a": 0.33, "along b": 0.42, "at 4° from the normal to the ab plane": 0.43}, "electron_density_of_states_mass_mₑ": 0.38, "effective_density_of_conduction_states_at_300_K_per_cm3": 6e+18, "conduction_bottom_at": "zone-boundary point k = (1, 0, −0.5)", "distance_to_the_next_conduction_band_eV": 2.41, "hole_mass_mₑ": 0.75, "hole_masses_by_direction_mₑ": {"at 15° from [101]": 0.51, "along b": 0.74, "at 2° from [10−1]": 1.5}, "hole_density_of_states_mass_mₑ": 0.79, "effective_density_of_valence_states_at_300_K_per_cm3": 1.7e+19, "valence_top_at": "zone-boundary point k = (1, 0, −0.5)", "distance_to_the_next_valence_band_eV": 0.43}, "ground_state": {"method": "r²SCAN+rVV10", "program": "dft", "energy_above_hull_meV_per_atom": 15, "magnetic_order": "none"}, "run_times": {"this_property": ["r²SCAN+rVV10 single point with band energies, 2 runs (8 atoms, 48 k-points): 38 s (bands at 74 k-points) and 47 s (bands at 72 k-points) on 4 vCPUs (Intel Xeon).", "r²SCAN+rVV10 single point with band energies, 4 runs (8 atoms, 48 k-points): from 8 s (bands at 320 k-points) to 39 s (bands at 264 k-points) on 16 vCPUs, summing to 93 s.", "BoltzTraP2, band interpolation and Boltzmann transport (8 atoms, 3 bands, 529 irreducible k-points): 29 s on 4 vCPUs (AMD EPYC).", "Together these used 32 vCPU-minutes."]}}